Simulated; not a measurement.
{"formula": "CsH2PO3Se", "space_group": "Cm", "property": "relaxed structure and formation energy", "method": {"name": "r²SCAN", "program": "dft", "known_error": "On oxides and halides in our tests, it missed measured formation enthalpies by 0.07 eV per atom and volumes by 1% on average. Its competing phases and elements may have used any of our builds. Put on one zero, their energies agreed within 0.13 meV per atom in nine of ten, but about one magnetic run in fifty ended in another state."}, "notes": ["A learned potential took the relaxation's first steps, and DFT finished it. No distortion of lower symmetry was looked for, except any that an order of spins or orbitals brings, so the crystal may be unstable against one.", "The hull is built from a list of measured and predicted phases of these elements, in the same method. Most of those were relaxed by a learned potential and then loosely by DFT, which in a few left the potential's cell as it was.", "The formation energy leaves out zero-point energy, which matters with so much hydrogen.", "A label such as O1 counts that element's sites, in the structure's order.", "Our list of phases has no other structure of this formula, so none was compared.", "The gap in r²SCAN is typically 20 to 30% too narrow, by our tests."], "structure": {"cell": {"a": 6.762, "b": 6.632, "c": 6.539, "beta": 104.81}, "sites": [["Cs", "2a", 0, 0, 0], ["H", "4b", 0.1607, 0.2065, 0.5879], ["P", "2a", 0.4912, 0, 0.5219], ["O", "2a", 0.2676, 0, 0.5261], ["O", "4b", 0.0978, 0.3133, 0.6599], ["Se", "2a", 0.5545, 0, 0.2191]], "relaxed_in": "r²SCAN", "before_relaxation": {"source": "a calculated one from the Open Quantum Materials Database", "space_group": "Cm", "cell": {"a": 6.663, "b": 6.509, "c": 6.321, "beta": 105.37}, "sites": [["Cs", "2a", 0, 0, 0], ["H", "4b", 0.17, 0.1943, 0.5862], ["P", "2a", 0.4976, 0, 0.5167], ["O", "2a", 0.2667, 0, 0.5197], ["O", "4b", 0.1039, 0.3083, 0.6602], ["Se", "2a", 0.5554, 0, 0.2002]]}}, "values": {"formation_energy_eV_per_atom": -1.58, "energy_above_hull_meV_per_atom": 8, "cohesive_energy_eV_per_atom": 4.05, "band_gap_eV": 4.43, "gap_is_direct": true, "least_direct_gap_eV": 4.43, "density_g_per_cm3": 3.43, "volume_Å3_per_atom": 17.72, "magnetic_order": "none", "dimensions_of_bonding": 3, "is_polar": true, "nearest_neighbours_Å": {"H–O": 1.0, "P–O": 1.52, "P–Se": 2.13, "Cs–O": 3.23}, "neighbours": {"Cs": "5 O (2 at 3.23, 2 at 3.28 and 1 at 3.45 Å) and 4 Se (2 at 3.59, 1 at 3.65 and 1 at 3.66 Å) [1 more O at 3.97 Å]", "H": "1 O at 1.00 Å, facing 1 O at 1.65 Å (O–H···O 165°)", "P": "3 O (1 at 1.52 and 2 at 1.59 Å) and 1 Se at 2.13 Å", "O1": "1 P at 1.52 Å and 1 Cs at 3.45 Å", "O2": "1 H at 1.00 Å, 1 P at 1.59 Å and 2 Cs at 3.23 and 3.28 Å", "Se": "1 P at 2.13 Å and 4 Cs (2 at 3.59, 1 at 3.65 and 1 at 3.66 Å)"}, "shortest_distances_of_other_pairs_Å": {"Cs–P": 4.01}, "lowest_mixture_of_other_formulas": [{"formula": "Cs(H3PO4)(H2PO4)", "space_group": "P2_1/c", "share_of_atoms": 0.571, "formation_energy_eV_per_atom": -1.805, "structure_is_from": "the Materials Project"}, {"formula": "Cs4P2Se6", "space_group": "P2_1/c", "share_of_atoms": 0.143, "formation_energy_eV_per_atom": -1.017, "structure_is_from": "OQMD"}, {"formula": "CsH2PO4", "space_group": "P2_1", "share_of_atoms": 0.143, "formation_energy_eV_per_atom": -1.963, "structure_is_from": "the Materials Project"}, {"formula": "Cs4P2Se9", "space_group": "C2/c", "share_of_atoms": 0.089, "formation_energy_eV_per_atom": -0.839, "structure_is_from": "the Materials Project"}, {"formula": "H2O", "space_group": "Cmc2_1", "share_of_atoms": 0.054, "formation_energy_eV_per_atom": -1.045, "structure_is_from": "the Materials Project"}], "energy_above_that_mixture_meV_per_atom": 8}, "notes_on_the_results": {"notes": ["The formation energy is relative to bcc Cs, H₂ molecules, black P (measured enthalpies usually start from red P or else from white P, which lies higher), O₂ molecules and trigonal Se.", "No moments survive from a start with parallel spins.", "The band gap is direct, at Γ. The valence bands are as high at the zone-boundary point k = (0, 0, 0.5), to within 0.01 eV. Here k is in the reciprocal axes of the conventional cell."]}, "run_times": {"relaxation_and_ground_state": ["The learned potential PET-MAD, first guess at the structure, which DFT may not use (8 atoms): 8 s on 4 vCPUs (AMD EPYC).", "r²SCAN single point, 2 runs (8 atoms): 12 s (75 k-points, spin-polarised) and 16 s (300 k-points) on 4 vCPUs (Intel Xeon).", "r²SCAN relaxation (8 atoms, 75 k-points, 5 steps): 14 s on 4 vCPUs (Intel Xeon).", "r²SCAN single point with band energies, 2 runs (8 atoms, 75 k-points): 9 s (bands at 21 k-points) and 18 s (bands at 149 k-points) on 4 vCPUs (Intel Xeon).", "Together these used 5.1 vCPU-minutes."]}}